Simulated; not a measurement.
{"formula": "Na2PuTiSe4", "space_group": "P2/m", "property": "relaxed structure and formation energy", "method": {"name": "r²SCAN", "program": "dft", "known_error": "On compounds of Pa to Cm in our tests, with or without rVV10, it missed over 50 measured formation enthalpies by 0.07 to 0.08 eV per atom and 147 volumes by 2.2% on average."}, "notes": ["A learned potential took the relaxation's first steps, and DFT finished it. No distortion of lower symmetry was looked for, except any that an order of spins or orbitals brings, so the crystal may be unstable against one.", "The values with spin–orbit coupling rest on a further run, with no atom moved and the spins started along c. All the others leave it out. With Pa to Cm we haven't tested the coupling's effect on the formation energy against measurement, and it can differ much between functionals and between programs.", "The hull is built from a list of measured and predicted phases of these elements, in the same method. Most of those were relaxed by a learned potential and then loosely by DFT, which in a few left the potential's cell as it was.", "In our tests the cohesive energies of 22 transition metals missed by 0.4 eV per atom on average, and a compound carries its elements' errors in proportion.", "In our tests the cohesive energies of Th to Cm missed by up to 1 eV per atom.", "The density takes Pu's mass number as 244.", "A label such as Na1 counts that element's sites, in the structure's order.", "Our list of phases has no other structure of this formula, so none was compared.", "A partly filled 5f shell has several states in r²SCAN, and a calculation can end in one that is up to 0.1 eV per atom above the lowest, with another gap and another ranking of the magnetic orders.", "The moments on plutonium are the spins alone, without the orbital moment, which opposes the spin and is usually as large or larger. The real moments on plutonium, and their order, may be quite different, or they may vanish. With five 5f electrons plutonium's real moment is about 1 μB at most, and with six it is zero, so a larger spin here doesn't mean a larger real moment.", "Plutonium has no stable isotope, so this crystal is radioactive.", "Its two gaps alone don't show whether spin–orbit coupling has inverted the bands.", "r²SCAN can give a metal moments that are too large, or that the real one lacks, and can choose the wrong order."], "caution": "Some of these results are doubtful; see the notes after them.", "structure": {"cell": {"a": 6.856, "b": 4.003, "c": 7.349, "beta": 108.26}, "sites": [["Na", "1a", 0, 0, 0], ["Na", "1e", 0.5, 0.5, 0], ["Pu", "1f", 0, 0.5, 0.5], ["Ti", "1g", 0.5, 0, 0.5], ["Se", "2m", 0.261, 0, 0.7322], ["Se", "2n", 0.2794, 0.5, 0.2827]], "relaxed_in": "r²SCAN", "before_relaxation": {"source": "a calculated one from the Alexandria database", "space_group": "P2/m", "cell": {"a": 6.869, "b": 3.992, "c": 7.382, "beta": 108.15}, "sites": [["Na", "1a", 0, 0, 0], ["Na", "1e", 0.5, 0.5, 0], ["Pu", "1f", 0, 0.5, 0.5], ["Ti", "1g", 0.5, 0, 0.5], ["Se", "2m", 0.2628, 0, 0.7271], ["Se", "2n", 0.2804, 0.5, 0.284]]}}, "values": {"formation_energy_eV_per_atom": -1.558, "energy_above_hull_meV_per_atom": 40, "cohesive_energy_eV_per_atom": 4.08, "band_gap_eV": 0.0, "states_at_fermi_level_per_eV_per_atom": 0.19, "unenhanced_sommerfeld_coefficient_mJ_per_K2_per_mol_of_atoms": 0.46, "density_g_per_cm3": 5.67, "volume_Å3_per_atom": 23.94, "magnetic_order": "ferromagnetic", "kind_of_order_is_decided_in_this_method": false, "net_moment_μB_per_formula_unit": 6.0, "formation_energy_with_spin_orbit_eV_per_atom": -1.558, "band_gap_with_spin_orbit_eV": 0.07, "dimensions_of_bonding": 3, "is_polar": false, "nearest_neighbours_Å": {"Ti–Se": 2.71, "Pu–Se": 2.85, "Na–Se": 2.92}, "neighbours": {"Na1": "6 Se (2 at 3.05 and 4 at 3.08 Å) [NaSe₆ octahedron, angles 81 to 99°]", "Na2": "6 Se (4 at 2.92 and 2 at 2.93 Å) [NaSe₆ octahedron, angles 80 to 100°]", "Pu": "6 Se (2 at 2.85 and 4 at 2.86 Å) [PuSe₆ octahedron, angles 86 to 94°]", "Ti": "6 Se at 2.71 Å [TiSe₆ octahedron, angles 85 to 95°]", "Se1": "1 Ti at 2.71 Å, 2 Pu at 2.86 Å and 3 Na (2 at 2.92 and 1 at 3.05 Å)", "Se2": "2 Ti at 2.71 Å, 1 Pu at 2.85 Å and 3 Na (1 at 2.93 and 2 at 3.08 Å)"}, "shortest_distances_of_other_pairs_Å": {"Na–Na": 3.97, "Pu–Ti": 3.97}, "lowest_mixture_of_other_formulas": [{"formula": "NaPuSe2", "space_group": "R-3m", "share_of_atoms": 0.5, "formation_energy_eV_per_atom": -1.799, "structure_is_by_analogy": true}, {"formula": "NaTiSe2", "space_group": "R-3m", "share_of_atoms": 0.5, "formation_energy_eV_per_atom": -1.397, "structure_is_by_analogy": true}], "energy_above_that_mixture_meV_per_atom": 40}, "notes_on_the_results": {"notes": ["The states at the Fermi level are averaged over about 0.1 eV. Its bands overlap so little that this average may be what gives it most of them, so they and the Sommerfeld coefficient are only rough.", "Through its 6 Se, Na1 shares edges with 6 Na, 4 Pu and 2 Ti, and corners with 6 Ti. Through its 6 Se, Na2 shares edges with 6 Na, 2 Pu and 4 Ti, and corners with 6 Pu. Through its 6 Se, Pu shares edges with 6 Na, 2 Pu and 4 Ti, and corners with 6 Na. Through its 6 Se, Ti shares edges with 6 Na, 4 Pu and 2 Ti, and corners with 6 Na.", "The formation energy is relative to bcc Na, distorted δ-Pu (not its usual form, antiferromagnetic in r²SCAN, unlike the real metal), ω-Ti (lower in r²SCAN than its usual form) and trigonal Se.", "The magnetic order is undecided, since the lowest states are too close to rank with confidence.", "The gap depends on the order: in r²SCAN and on the same k-points, another state, with opposed spins and no net moment, has a gap of 0.36 eV.", "Any gap is under 0.05 eV, as the valence and conduction bands touch or nearly do. They are at most 0.02 eV apart. r²SCAN puts the filled 5f levels of plutonium too high and the empty ones too low, which can close a gap, and then makes its magnetic order unreliable.", "Its bands, in r²SCAN, touch or overlap only slightly, and that functional can close a real gap."]}, "run_times": {"relaxation_and_ground_state": ["The learned potential PET-OMat, first guess at the structure, which DFT may not use (8 atoms): 8 s on 4 vCPUs (AMD EPYC).", "r²SCAN single point (8 atoms, 54 k-points, spin-polarised): 3.6 min on 4 vCPUs (Intel Xeon).", "r²SCAN single point, 26 runs (spin-polarised): from 33 s (8 atoms, 240 k-points, light settings) to 13 min (16 atoms, 240 k-points) on 16 vCPUs, summing to 68 min.", "r²SCAN single point (16 atoms, 240 k-points, spin-polarised): 6.5 min on 32 vCPUs (AMD EPYC).", "r²SCAN relaxation, 8 runs (spin-polarised): from 99 s (8 atoms, 100 k-points, 6 steps) to 7.2 min (16 atoms, 48 k-points, 8 steps) on 16 vCPUs, summing to 38 min.", "r²SCAN relaxation, with its SCF unconverged (8 atoms, 200 k-points, spin-polarised): 2.7 min on 16 vCPUs (Intel Xeon).", "r²SCAN single point, with its SCF unconverged (16 atoms, 240 k-points, spin-polarised): 4.9 min on 16 vCPUs (Intel Xeon).", "r²SCAN single point with band energies, 4 runs (8 atoms, 480 k-points, spin-polarised): from 1.7 min (bands at 15 k-points) to 2.5 min (bands at 334 k-points) on 16 vCPUs (Intel Xeon), summing to 8.1 min.", "r²SCAN single point with density of states (8 atoms, 96 k-points, 768-point k-mesh for the density of states, spin-polarised): 41 s on 16 vCPUs (Intel Xeon).", "r²SCAN+SOC single point with density of states (8 atoms, 96 k-points, 768-point k-mesh for the density of states): 5.0 min on 16 vCPUs (Intel Xeon).", "r²SCAN+SOC single point with band energies, 2 runs (8 atoms, 96 k-points): 3.5 min (bands at 20 k-points) and 5.1 min (with a search for the band edges over many further k-points) on 16 vCPUs (Intel Xeon).", "Together these used 40 vCPU-hours."]}}